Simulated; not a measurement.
{"formula": "YMgNi4Sn2", "space_group": "R-3m", "property": "relaxed structure and formation energy", "method": {"name": "r²SCAN", "program": "dft", "known_error": "On alloys and other crystals with few anions or none in our tests, it missed measured formation enthalpies by 0.05 eV per atom and volumes by 1.5% on average. Its competing phases and elements may have used any of our builds. Put on one zero, their energies agreed within 0.13 meV per atom in nine of ten, but about one magnetic run in fifty ended in another state."}, "notes": ["A learned potential took the relaxation's first steps, and DFT finished it. No distortion of lower symmetry was looked for, except any that an order of spins or orbitals brings, so the crystal may be unstable against one.", "The values with spin–orbit coupling rest on a further run, with no atom moved. All the others leave it out.", "The hull is built from a list of measured and predicted phases of these elements, in the same method. Most of those were relaxed by a learned potential and then loosely by DFT, which in a few left the potential's cell as it was.", "In our tests the cohesive energies of 22 transition metals missed by 0.4 eV per atom on average, and a compound carries its elements' errors in proportion.", "The states at the Fermi level are averaged over about 0.1 eV.", "A label such as Ni1 counts that element's sites, in the structure's order.", "Our list of phases has no other structure of this formula, so none was compared.", "r²SCAN puts grey tin, the reference for Sn, about 0.1 eV per atom too far below white tin, the metal (against the real difference in Mehl et al., arXiv:2010.07168). So a metal's formation energy can be about 0.1 eV too high for each Sn atom, as our fit to measured intermetallics also finds, with a wide scatter. That changes its energy above the hull only where elemental Sn is a competing phase."], "values": {"formation_energy_eV_per_atom": -0.315, "energy_above_hull_meV_per_atom": 80, "cohesive_energy_eV_per_atom": 4.19, "band_gap_eV": 0.0, "states_at_fermi_level_per_eV_per_atom": 0.61, "unenhanced_sommerfeld_coefficient_mJ_per_K2_per_mol_of_atoms": 1.45, "density_g_per_cm3": 7.59, "volume_Å3_per_atom": 16.01, "magnetic_order": "none", "formation_energy_with_spin_orbit_eV_per_atom": -0.314, "band_gap_with_spin_orbit_eV": 0.0, "states_at_fermi_level_with_spin_orbit_per_eV_per_atom": 0.62, "dimensions_of_bonding": 3, "is_polar": false, "nearest_neighbours_Å": {"Mg–Ni": 2.45, "Ni–Sn": 2.56, "Y–Ni": 2.92}, "neighbours": {"Y": "8 Ni (6 at 2.92 and 2 at 3.05 Å) and 6 Sn at 3.29 Å", "Mg": "8 Ni (2 at 2.45 and 6 at 2.66 Å) [cube]", "Ni1": "4 Sn (3 at 2.65 and 1 at 2.77 Å), 3 Mg at 2.66 Å, 6 Ni (3 at 2.91 and 3 at 3.11 Å) and 1 Y at 3.05 Å", "Ni2": "1 Mg at 2.45 Å, 3 Sn at 2.56 Å, 3 Ni at 2.91 Å and 3 Y at 2.92 Å", "Sn": "7 Ni (3 at 2.56, 3 at 2.65 and 1 at 2.77 Å), 3 Mg at 3.09 Å and 3 Y at 3.29 Å"}, "lowest_mixture_of_other_formulas": [{"formula": "Mg2Ni3Sn2", "space_group": "R3m", "share_of_atoms": 0.438, "formation_energy_eV_per_atom": -0.277, "structure_is_from": "OQMD"}, {"formula": "YNi5Sn", "space_group": "P6_3/mmc", "share_of_atoms": 0.328, "formation_energy_eV_per_atom": -0.329, "structure_is_by_analogy": true}, {"formula": "YNiSn", "space_group": "Pnma", "share_of_atoms": 0.234, "formation_energy_eV_per_atom": -0.708, "structure_is_from": "the Materials Project"}], "energy_above_that_mixture_meV_per_atom": 80}, "structure": {"cell": {"a": 4.309, "c": 23.898}, "sites": [["Y", "3a", 0, 0, 0], ["Mg", "3b", 0, 0, 0.5], ["Ni", "6c", 0, 0, 0.1277], ["Ni", "6c", 0, 0, 0.3975], ["Sn", "6c", 0, 0, 0.2435]], "relaxed_in": "r²SCAN", "before_relaxation": {"source": "a calculated one from the Alexandria database", "space_group": "R-3m", "cell": {"a": 4.381, "c": 23.579}, "sites": [["Y", "3a", 0, 0, 0], ["Mg", "3b", 0, 0, 0.5], ["Ni", "6c", 0, 0, 0.1265], ["Ni", "6c", 0, 0, 0.3938], ["Sn", "6c", 0, 0, 0.2449]]}}, "notes_on_the_results": {"notes": ["The formation energy is relative to hcp Y (ferromagnetic in r²SCAN, unlike the real metal; the moments lower that metal by about 40 meV per Y atom), hcp Mg, ferromagnetic fcc Ni and grey Sn.", "No lower state came from starting with parallel or opposed spins."]}, "run_times": {"relaxation_and_ground_state": ["The learned potential PET-OMat, first guess at the structure, which DFT may not use (8 atoms): 7 s on 4 vCPUs (AMD EPYC).", "r²SCAN single point, 11 runs: from 9 s (8 atoms, 256 k-points, light settings) to 36 s (16 atoms, 128 k-points, spin-polarised, light settings) on 4 vCPUs (AMD EPYC), summing to 3.2 min.", "r²SCAN relaxation (8 atoms, 338 k-points, 7 steps): 22 s on 4 vCPUs (AMD EPYC).", "r²SCAN single point with band energies (8 atoms, 392 k-points, bands at 180 k-points): 10 s on 16 vCPUs (AMD EPYC).", "r²SCAN single point with density of states (8 atoms, 196 k-points, 1,568-point k-mesh for the density of states): 18 s on 4 vCPUs (AMD EPYC).", "r²SCAN+SOC single point with density of states (8 atoms, 196 k-points, 1,568-point k-mesh for the density of states): 21 s on 16 vCPUs (AMD EPYC).", "Together these used 24 vCPU-minutes."]}}